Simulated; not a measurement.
{"formula": "La2MgSb4", "space_group": "P-4m2", "property": "plasma frequency and Fermi velocity", "method": {"name": "r²SCAN+rVV10", "program": "The DFT code and BoltzTraP2 26.3.1", "known_error": "In our tests on 28 metals, its plasma frequencies missed the measured ones by 13% in the median and were mostly too high, most of all in the magnets Fe and FeSn, at 1.7 and 2.6 times the measured."}, "notes": ["The sums over the Fermi surface are at 300 K, without spin–orbit coupling. The plasma frequency is Drude's, unscreened. All electrons are taken to have one mean free path λ, which isn't calculated. Correlations that make electrons heavier are left out."], "caution": "Some of these results are doubtful; see the notes after them.", "values": {"plasma_frequency_eV": 3.47, "rms_fermi_velocity_1e5_m_per_s": 7.57, "resistivity_times_mean_free_path_1e-16_ohm_m2": 39.0, "lowest_plasma_frequency_eV": 0.61, "highest_plasma_frequency_eV": 4.22, "resistivity_times_mean_free_path_along_best_axis_1e-16_ohm_m2": 26.4, "resistivity_times_mean_free_path_along_worst_axis_1e-16_ohm_m2": 866}, "structure": {"cell": {"a": 4.334, "c": 11.385}, "sites": [["La", "2g", 0, 0.5, 0.2667], ["Mg", "1a", 0, 0, 0], ["Sb", "1c", 0.5, 0.5, 0.5], ["Sb", "1d", 0, 0, 0.5], ["Sb", "2g", 0, 0.5, 0.8368]], "relaxed_in": "r²SCAN+rVV10", "starting_structure": "a calculated one, made by putting other elements into a structure from the Materials Project or the Crystallography Open Database and relaxing it with the learned potential PET-OMat"}, "ground_state": {"method": "r²SCAN+rVV10", "program": "dft", "energy_above_hull_meV_per_atom": 30, "magnetic_order": "none"}, "notes_on_the_results": {"notes": ["The plasma frequency is 4.22 eV in the ab plane and 0.61 along c, with a root mean square of 3.47. On their own k-mesh, these sums have 0.25 states per eV and atom at the Fermi level.", "The resistivity times λ is 26.4 × 10⁻¹⁶ Ω m² in the ab plane and 866 along c, with a harmonic mean of 39.0.", "These figures aren't quite converged: between the two densest k-meshes that were used, the lowest, the middle and the highest plasma frequency differ by 0.03, 0.24 and 0.24 eV, and their root mean square by 6%.", "A check of the slopes at some points suggests that the interpolation makes the plasma frequency about 6% too low."]}, "run_times": {"this_property": ["r²SCAN+rVV10 single point with band energies (7 atoms, 200 k-points, bands at 45 k-points): 19 s on 4 vCPUs (AMD EPYC).", "r²SCAN+rVV10 single point with band energies, 17 runs (7 atoms, 200 k-points): from 11 s (bands at 105 k-points) to 87 s (bands at 2,270 k-points) on 16 vCPUs (AMD EPYC), summing to 12 min.", "BoltzTraP2, band interpolation and Boltzmann transport, 5 runs (7 atoms): from 6 s (5 bands, 45 irreducible k-points) to 21 s (5 bands, 1,536 irreducible k-points) on 4 vCPUs (AMD EPYC), summing to 51 s.", "BoltzTraP2, band interpolation and Boltzmann transport, 2 runs (7 atoms, 5 bands): 77 s (4,125 irreducible k-points) and 19 min (11,352 irreducible k-points) on 32 vCPUs (AMD EPYC).", "Together these used 14 vCPU-hours."]}}